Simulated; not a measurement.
{"formula": "CaLa2HfO6", "space_group": "P2_1/c", "property": "elastic stiffness", "method": {"name": "r²SCAN, from the stresses under strains of about 1% with the atoms relaxed, at 0 K", "program": "dft", "known_error": "In our tests of r²SCAN on semiconductors and insulators without moments, the bulk modulus was typically 6% from the measured one (167 crystals), and the shear modulus 4%, mostly too high (57)."}, "notes": ["The constants are the independent ones, in Voigt's notation, with x along a and y in the plane of a and b.", "The first three moduli are a polycrystal's, as Hill's means of Reuss's and Voigt's bounds, and they give the sound speeds and the Debye temperature. The hydrostatic bulk modulus is a single crystal's, in the limit of zero pressure. The minimum conductivity is Cahill's estimate of what vibrations alone would carry in the same solid fully disordered, at high temperature, and isn't the crystal's.", "An elastically stable crystal can still have unstable vibrations.", "The values leave out spin–orbit coupling.", "The remaining notes are on the crystal's structure and ground state.", "The gap in r²SCAN is typically 20 to 30% too narrow, by our tests."], "structure": {"cell": {"a": 5.784, "b": 6.003, "c": 10.135, "beta": 124.63}, "sites": [["Ca", "2a", 0, 0, 0], ["La", "4e", 0.2316, 0.0513, 0.7469], ["Hf", "2d", 0.5, 0, 0.5], ["O", "4e", 0.1504, 0.1834, 0.4423], ["O", "4e", 0.25, 0.7121, 0.4301], ["O", "4e", 0.3859, 0.0534, 0.2655]], "relaxed_in": "r²SCAN", "starting_structure": "a calculated one from the Open Quantum Materials Database"}, "values": {"bulk_modulus_GPa": 142, "shear_modulus_GPa": 67.5, "young_modulus_GPa": 175, "poisson_ratio": 0.29, "elastically_stable": true, "elastic_constants_GPa": {"C11": 245, "C12": 112, "C13": 95.4, "C22": 242, "C23": 94.7, "C33": 198, "C44": 77.6, "C55": 67.9, "C66": 68.7, "C15": -1.3, "C25": -11.2, "C35": 12.1, "C46": -3.6}, "density_g_per_cm3": 6.79, "hydrostatic_bulk_modulus_GPa": 141, "bulk_modulus_bounds_GPa": [141, 143], "shear_modulus_bounds_GPa": [66.7, 68.3], "universal_anisotropy_index": 0.14, "bulk_over_shear_modulus": 2.1, "young_moduli_along_x_y_z_GPa": [176, 171, 144], "linear_compressibilities_along_x_y_z_per_TPa": [1.94, 1.99, 3.18], "longitudinal_sound_speed_km_per_s": 5.84, "transverse_sound_speed_km_per_s": 3.15, "mean_sound_speed_km_per_s": 3.52, "debye_temperature_K": 430, "minimum_lattice_thermal_conductivity_W_per_m_K": 1.1}, "ground_state": {"method": "r²SCAN", "program": "dft", "energy_above_hull_meV_per_atom": 0, "magnetic_order": "none"}, "run_times": {"this_property": ["r²SCAN relaxation in a fixed cell for the elastic constants, 9 runs (20 atoms, 72 k-points): from 9 s (4 steps) to 58 s (5 steps) on 16 vCPUs, summing to 3.2 min."]}}